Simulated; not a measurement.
{"formula": "Pd6Cu5Se", "space_group": "Immm", "property": "optical response and colour of a metal", "method": {"name": "r²SCAN", "program": "dft", "known_error": "In our tests on 21 metals, its reflectance near 633 nm missed the measured one by 4 percentage points in the median, but by 19 to 28 in copper, TiN and AuAl₂, and in an earlier test by 38 in VN."}, "notes": ["The spectrum is that of independent particles, without local fields or spin–orbit coupling. The free electrons' damping isn't calculated, but taken as 0.1 eV. The transitions between bands are smeared by 0.1 eV, and their lifetimes, which would smooth peaks and dips, are left out.", "A reflectance is a flat surface's at normal incidence, and the colour is that of its mirror reflection in daylight. They and ε are means over polarisations. The film is free-standing and has that mean ε, and the sunlight is AM1.5G. The sphere is far smaller than the wavelength, and a value for a range is a mean over photon energy.", "r²SCAN puts the filled d bands of Cu too high, so any transitions from them begin too low, in a true metal by some tenths of an eV.", "The lowest plasmon is taken as the first energy at which ε₁ rises through zero with an ε₂ under 2, or under 5 if that zero is sharp."], "values": {"unscreened_plasma_energy_of_free_electrons_eV": 3.2, "least_unscreened_plasma_energy_over_polarisations_eV": 2.91, "polarisation_of_plasmon_and_onset": "along b", "lowest_plasmon_eV": null, "interband_onset_eV": null, "reflectance_percent": {"450 nm": 54, "550 nm": 59, "633 nm": 62, "650 nm": 63}, "permittivity_at_633_nm": {"ε1": -7.5, "ε2": 20}, "interband_ε2": {"0.5 eV": 83, "0.75 eV": 63, "1 eV": 52, "1.25 eV": 38, "1.5 eV": 31, "2 eV": 19, "3 eV": 11, "5 eV": 6.0}, "plasmonic_quality_−ε1/ε2_at_633_nm": 0.38, "colour_CIELAB": {"L*": 81, "a*": 0, "b*": 5, "C*": 5}, "sunlight_absorbed_by_an_opaque_piece_percent": 37, "daylight_through_a_10_nm_film_percent": 25, "width_of_hyperbolic_range_eV": 0.0, "absorption_of_a_small_sphere_in_water_um2_per_um3": {"400 to 700 nm": 18, "700 to 1350 nm": 4.1}, "mean_interband_ε2_from_800_to_2500_nm": 50}, "structure": {"cell": {"a": 4.114, "b": 6.481, "c": 12.349}, "sites": [["Pd", "4g", 0, 0.253, 0], ["Pd", "8l", 0, 0.2432, 0.336], ["Cu", "2b", 0, 0.5, 0.5], ["Cu", "4i", 0, 0, 0.1655], ["Cu", "4j", 0.5, 0, 0.3163], ["Se", "2c", 0.5, 0.5, 0]], "relaxed_in": "r²SCAN", "starting_structure": "a calculated one from the Alexandria database"}, "ground_state": {"method": "r²SCAN", "program": "dft", "energy_above_hull_meV_per_atom": 41, "magnetic_order": "none"}, "notes_on_the_results": {"notes": ["The free electrons' plasma energy is 3.20 eV (3.0 along a, 3.6 along b and 2.9 along c). The plasmon is given for light polarised along b, where the crystal conducts best. That polarisation's ε₁ first rises through zero at 6.31 eV, but with an ε₂ of 4.1 that is too damped to count as a plasmon. With such a loss a zero counts only if its width is under a fifth of its energy, and this one's width is 4.73 eV. That polarisation has no plasmon up to 24 eV.", "For light polarised along b, the ε₂ of the transitions between bands is already over 1 at 0.3 eV, the lowest energy that is looked at, so no onset is given.", "At 633 nm, depending on the polarisation, it reflects 57% along a, 64% along b and 64% along c, a contrast of 7 points.", "The absorption of a small sphere of it in water has no strong, clear peak between 0.5 and 5 eV, but rises to 72 μm² per μm³ by 5 eV. The sphere's plasmon needs ε₁ near −3.5 and a small ε₂.", "From 6.32 eV to 7.51 eV, ε₁ is negative for one polarisation and positive for another, and that is the widest of several such stretches. But to count as hyperbolic it has to be larger in size than ε₂ in both, and no such range is 0.05 eV wide. Within that stretch it comes nearest at 7.04 eV, where ε is 0.19 + 3.9i along a, 0.48 + 4.2i along b and −0.44 + 3.9i along c."]}, "run_times": {"this_property": ["r²SCAN single point with independent-particle optics (12 atoms, 432 k-points, 193 bands, k·p interpolation between the k-points): 9.8 min on 4 vCPUs (Intel Xeon)."]}}